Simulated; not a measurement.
{"subject": "A step of wet etching: the Si–Si bond of SiH₂(SiH₃)–SiH₃, attacked in water by H₂O₂ with HF, as an oxidant, with 3 further water molecules", "context": "The cluster is a free molecule that stands for one site of silicon, with no lattice to hold it. The etchant is met in mixtures of HF and H₂O₂. Clusters and etchants are crossed systematically, so this needn't be a workable etch, and one step's rate isn't a film's etch rate.", "cluster_smiles": "[SiH3][SiH2:1][SiH3:2]", "etchant_smiles": "[OH:3][OH:4].F", "numbered_atoms": "1 is the centre, 2 leaves it, and 3 or an atom like it attacks, and parts from 4. Protons on N, O, S and halogens are free to move, so the names are of the starting forms.", "total_charge": 0, "method": {"search": "A learned potential (OrbMol-v2), with a correction for the solvent that we fitted to DFT, searched at random for the complexes, intermediates and saddles, with protons passing directly or by way of the other molecules. It kept only paths on which the named etchant breaks the named bond, though a water may bind the centre too, and which leave the cluster's other bonds whole. So an attack by another of the molecules, on another bond or on a capping group may be faster. Most of that search ran on a quicker network that we taught to copy the potential, which then refined the lowest. All structures are closed shells, so no path by way of radicals, or of the solid's own electrons and holes, was searched.", "structures_and_vibrations": "B3LYP-D4 in PySCF, in a C-PCM continuum of water with SMD's radii (but at least 2 Å for metals), then converged the lowest candidates, followed each saddle downhill to both its ends by relaxations in short steps, and gave the vibrations, by differences of its forces. Its basis is def2-SVP on H to F, and def2-TZVP on heavier atoms without the main groups' f functions, with diffuse functions on N, chalcogens and halogens. Every structure, vibration and energy here is from DFT or beyond. ", "energies": "Final energies are single points by PySCF, in the def2-TZVPD basis with density fitting, in SMD's continuum of water at 25 °C, with SMD18's radii for Br and I and at least 2 Å for each metal. Elements past Kr have def2's scalar-relativistic core potentials, and there is no other relativity, no spin–orbit coupling and no counterpoise correction. The second continuum is C-PCM, with 1.2 times the van der Waals radii (1.32 Å for H, and at least 2.4 Å for metals) and no surface tensions. The values in a vacuum are on the same structures. There most ions with two or more negative charges don't bind their last electrons, which only the basis holds in. CCSD(T) is a composite estimate of its basis limit in a vacuum, with ωB97M-V's solvation energy added: Hartree–Fock in quadruple zeta, MP2's correlation extrapolated from triple and quadruple zeta (both by PySCF), and Psi4's DLPNO-CCSD(T) less its local MP2 in triple zeta, with its normal cut-offs, but for a tight one on pairs and looser ones on triples. The bases are jun-cc-pV(n+d)Z for H, B to F and Al to Cl, cc-pwCVnZ for the d block, and aug-cc-pwCVnZ less its highest diffuse shell for the heavier p block, with core potentials from Cu on. The d block's outer cores and the heavier p block's d shells are correlated, and other cores are frozen. On 14 small reactions of ours, the local approximation was 0.014 eV (0.6% of their mean size) from canonical CCSD(T) on average, and at most 0.04 eV (3%), and bound every complex a little too weakly.", "charges_and_bond_orders": "Charges, Wiberg's bond orders (both in intrinsic atomic orbitals) and frontier levels are ωB97M-V's in SMD. Atoms are numbered by their lines in that point's own structure, and angles are in degrees.", "free_energies": "A free energy adds to each method's energy the zero-point and thermal terms of a rigid rotor and harmonic oscillator, with Grimme's free-rotor entropy for soft modes, at 1 mol/L. Each state is the lowest arrangement that was found for it, with no symmetry number or entropy of conformers, so values are for one bond. Changes of conformer and of hydrogen bonds, the moves of protons away from an intermediate's centre or within the reactants' and products' complexes, and a metal's uptake of water are all taken to be fast.", "barriers_and_rates": "The barrier is the largest rise in free energy along the path, from the separate reactants, their complex, or any intermediate that is reached before that rise's top. B3LYP-D4, with estimated thermal terms, judges which minima off the path are so reached. But where such a minimum seemed deep enough to raise the barrier, and its way in lay within about 30 kJ/mol of that top, ωB97M-V at 25 °C settles it for all methods. Every method's barrier is along the path that is lowest by ωB97M-V, which needn't be its own lowest. Rates are Eyring's, with no tunnelling or recrossing. The continuum is that of pure water at 25 °C at every temperature, which is a rough stand-in for a hot or concentrated bath, and its own entropy is counted in the energy. Bringing molecules together costs a gas's entropy here, so a barrier from the separate reactants probably grows too fast with temperature, by roughly 15 kJ/mol in 100 K, and these rates give no reliable activation energy."}, "known_errors": "These calculations missed their check against measurements, in every method. On 31 measured rates of molecules in water, ωB97M-V's barriers are 13 kJ/mol (17%) off on average, which is over a hundredfold in rate. It orders 49 of 53 clearly different pairs of molecules' rates rightly, but its differences are about as far off as the measured ones are large. Against 19 etch rates of Si, Ge and their compounds, each taken as one site's barrier, it's 27 kJ/mol (30%) off, and orders only 16 of 21 clear pairs rightly, so it doesn't predict selectivities. Its 22 activation energies are 30 kJ/mol (51%) too low on average. No molecule tested an oxidation, fluoride's attack on Si, or any bond of Si or Ge but Si–O, and nothing tested HfO₂, ZrO₂, a low-k film or any III–V compound but AlN. For Si–Si and Si–H bonds, ωB97M-V's barriers are 4 kJ/mol (5%) off on average against five etch rates of silicon, in baths with no oxidant. In our oxidations by peroxides, ωB97M-V is on average 14 kJ/mol (about 12% of the barrier) above CCSD(T) at 100 highest saddles whose O–O is over 1.7 Å, by up to 49, but on average level with it at 292 shorter ones. So a barrier with a long O–O is probably too high, and its choice between two mechanisms with unlike O–O lengths is unreliable. The products' complex is the lowest oxidised form that was found, which may lie further steps beyond the last saddle. In our own tests, three new searches in place of the one, with an earlier and less thorough way of following them up, moved 102 barriers by 4 kJ/mol (6%) on average, 13 of them by over 10, and by at most 26. Converging and vibrating the structures again in a triple-zeta basis on every atom moved 21 smaller cases' barriers by 1.2 kJ/mol (1.4%) on average, and by at most 4. The forces leave out the grid's response. Adding it, on a finer grid, moved 34 structures' free energies by 0.3 kJ/mol on average (0.4% of a typical barrier), and by at most 3.", "separate_reactants": {"about": "The zero of every level is the cluster alone at 1 mol/L, and the etchant together with its waters at 1 mol/L, each in the continuum. That leaves out the coming together of HF and H₂O₂ from a dilute bath, whose free energy is +10 kJ/mol by ωB97M-V at 1 mol/L, from three waters round each.", "cluster": {"centre": "Si2", "centre's_charge": 0.2, "centre's_neighbours": [{"atoms": "Si2–Si3", "group": "SiH₃, which leaves", "length_ang": 2.348, "bond_order": 1.01, "charge": 0.4}, {"atoms": "Si2–Si1", "group": "SiH₃", "length_ang": 2.347, "bond_order": 1.01, "charge": 0.4, "angle_from_the_leaving_atom": 111}, {"atoms": "Si2–H7", "group": "H", "length_ang": 1.489, "bond_order": 0.96, "charge": -0.11, "angle_from_the_leaving_atom": 110}, {"atoms": "Si2–H8", "group": "H", "length_ang": 1.489, "bond_order": 0.96, "charge": -0.11, "angle_from_the_leaving_atom": 110}], "highest_filled_eV": -9.796, "lowest_empty_eV": 1.121}, "etchant_with_its_waters": {"molecules": "H₂O₂ + HF + 3 H₂O", "highest_filled_eV": -10.851}}, "mechanism": "oxidation in one step", "lowest_path_found": [{"point": "the reactants' complex", "molecules": "Si₃H₈ + H₂O₂ + HF + 3 H₂O", "free_energy_at_25_C_kJ_per_mol": {"ωB97M-V": 28.3, "PBE0-D3(BJ)": 26.5, "r²SCAN-D4": 29.2, "LC-ωPBE-D3(BJ)": 24.8, "CCSD(T)": 29.9, "ωB97M-V in C-PCM": 35.5}, "energy_without_thermal_terms_by_ωB97M-V_kJ_per_mol": -14.8, "centre": "Si2", "centre's_charge": 0.19, "centre's_neighbours": [{"atoms": "Si2–Si3", "group": "SiH₃, which leaves", "length_ang": 2.347, "bond_order": 1.01, "charge": 0.4}, {"atoms": "Si2–Si1", "group": "SiH₃", "length_ang": 2.347, "bond_order": 1.01, "charge": 0.4, "angle_from_the_leaving_atom": 111}, {"atoms": "Si2–H13", "group": "H", "length_ang": 1.49, "bond_order": 0.96, "charge": -0.11, "angle_from_the_leaving_atom": 109}, {"atoms": "Si2–H14", "group": "H", "length_ang": 1.484, "bond_order": 0.96, "charge": -0.11, "angle_from_the_leaving_atom": 110}]}, {"point": "saddle 1", "what": "Between the two ends of its descents, Si2–O5 forms, Si3–O5 forms, Si2–Si3 breaks, O4–O5 breaks, H20 moves from O5 to F6 and H22 moves from O7 to O4.", "unstable_mode_per_cm": "553i", "that_mode_mostly_changes": ["O4–O5", "Si2–O5"], "free_energy_at_25_C_kJ_per_mol": {"ωB97M-V": 129.9, "PBE0-D3(BJ)": 114.5, "r²SCAN-D4": 80.7, "LC-ωPBE-D3(BJ)": 151.1, "CCSD(T)": 125.6, "ωB97M-V in C-PCM": 136.3}, "energy_without_thermal_terms_by_ωB97M-V_kJ_per_mol": 86.2, "centre": "Si2", "centre's_charge": 0.17, "centre's_neighbours": [{"atoms": "Si2–Si3", "group": "SiH₃(O), which leaves", "length_ang": 2.453, "bond_order": 0.73, "charge": 0.63}, {"atoms": "Si2–Si1", "group": "SiH₃", "length_ang": 2.348, "bond_order": 1.0, "charge": 0.39, "angle_from_the_leaving_atom": 106}, {"atoms": "Si2–O5", "group": "O(O)(Si)", "length_ang": 2.59, "bond_order": 0.16, "charge": -0.54, "hydrogen_bonds_accepted": 1, "angle_from_the_leaving_atom": 43}, {"atoms": "Si2–H13", "group": "H", "length_ang": 1.493, "bond_order": 0.95, "charge": -0.12, "angle_from_the_leaving_atom": 102}, {"atoms": "Si2–H14", "group": "H", "length_ang": 1.491, "bond_order": 0.94, "charge": -0.14, "angle_from_the_leaving_atom": 125}], "other_changing_bonds": [{"atoms": "Si3–O5", "length_ang": 1.844, "bond_order": 0.42}, {"atoms": "O4–O5", "length_ang": 1.654, "bond_order": 0.77}, {"atoms": "O4–H22", "length_ang": 1.506, "bond_order": 0.2}, {"atoms": "O5–H20", "length_ang": 1.416, "bond_order": 0.25}, {"atoms": "F6–H20", "length_ang": 1.019, "bond_order": 0.56}, {"atoms": "O7–H22", "length_ang": 1.038, "bond_order": 0.63}], "other_imaginary_modes_counted_as_real_per_cm": ["48i"]}, {"point": "the products' complex", "molecules": "Si₃H₈O + HF + 4 H₂O", "free_energy_at_25_C_kJ_per_mol": {"ωB97M-V": -467.3, "PBE0-D3(BJ)": -446.1, "r²SCAN-D4": -455.2, "LC-ωPBE-D3(BJ)": -460.8, "CCSD(T)": -472.4, "ωB97M-V in C-PCM": -465.9}, "energy_without_thermal_terms_by_ωB97M-V_kJ_per_mol": -520.0, "centre": "Si2", "centre's_charge": 0.84, "centre's_neighbours": [{"atoms": "Si2–Si3", "group": "SiH₃(O), which leaves", "length_ang": 3.113, "bond_order": 0, "charge": 1.01}, {"atoms": "Si2–Si1", "group": "SiH₃", "length_ang": 2.35, "bond_order": 0.97, "charge": 0.35}, {"atoms": "Si2–O5", "group": "O(Si)", "length_ang": 1.67, "bond_order": 0.7, "charge": -1.0, "hydrogen_bonds_accepted": 1}, {"atoms": "Si2–H13", "group": "H", "length_ang": 1.486, "bond_order": 0.92, "charge": -0.15}, {"atoms": "Si2–H14", "group": "H", "length_ang": 1.482, "bond_order": 0.93, "charge": -0.14}]}], "barrier": {"at_25_C_kJ_per_mol": {"ωB97M-V": 129.9, "PBE0-D3(BJ)": 114.5, "r²SCAN-D4": 80.7, "LC-ωPBE-D3(BJ)": 151.1, "CCSD(T)": 125.6, "ωB97M-V in C-PCM": 136.3}, "range_over_the_methods_kJ_per_mol": 70.4, "that_range_as_percent_of_ωB97M-V's_barrier": 54, "by_ωB97M-V_it_runs": "from the separate reactants to saddle 1", "its_parts_by_ωB97M-V_kJ_per_mol": {"energy_in_a_vacuum": 98.5, "the_continuum": -12.3, "zero_point_energy": -3.8, "thermal_enthalpy": 1.9, "minus_T_times_entropy": 45.5}, "the_same_rise_by_the_structures'_B3LYP-D4_kJ_per_mol": 120.6}, "rates": [{"celsius": 25, "barrier_by_ωB97M-V_kJ_per_mol": 129.9, "log10_of_the_rate_per_second_with_1_mol_per_L_of_etchant_with_its_parts_together": {"ωB97M-V": -10.0, "PBE0-D3(BJ)": -7.3, "r²SCAN-D4": -1.3, "LC-ωPBE-D3(BJ)": -13.7, "CCSD(T)": -9.2, "ωB97M-V in C-PCM": -11.1}}, {"celsius": 80, "barrier_by_ωB97M-V_kJ_per_mol": 139.2, "log10_of_the_rate_per_second_with_1_mol_per_L_of_etchant_with_its_parts_together": {"ωB97M-V": -7.7, "PBE0-D3(BJ)": -5.4, "r²SCAN-D4": -0.4, "LC-ωPBE-D3(BJ)": -10.9, "CCSD(T)": -7.1, "ωB97M-V in C-PCM": -8.7}}], "net_reaction": {"about": "That bond's reaction with the neutral reagent, between separate molecules in the continuum with no explicit water, each at 1 mol/L but for water, which is pure. The path's own products may differ from these, as by taking up water. Against eight measured equilibria, ωB97M-V's net reactions are 28 kJ/mol (109%) too favourable for the four in which HF replaces a borate's OH, and 6 (47%) off on average for the rest.", "smiles": "OO + [SiH3][SiH2][SiH3] >> O + [SiH3]O[SiH2][SiH3]", "free_energy_at_25_C_kJ_per_mol": {"ωB97M-V": -490.0, "PBE0-D3(BJ)": -463.2, "r²SCAN-D4": -476.5, "LC-ωPBE-D3(BJ)": -479.0, "CCSD(T)": -498.5, "ωB97M-V in C-PCM": -492.0}, "energy_without_thermal_terms_by_ωB97M-V_kJ_per_mol": -505.6}, "other_saddles_or_held_points": {"about": "These are the structures' own B3LYP-D4 energies, with no thermal terms, above the reactants' complex. None is on the paths above.", "list": [{"between": ["the reactants' complex", "an adduct"], "is_a_saddle": true, "energy_kJ_per_mol": 83.5, "changing_bonds_ang": ["Si–O 2.14", "O–H 1.50", "F–H 1.09", "F–H 1.65", "O–H 1.26", "O–H 1.04", "O–H 1.08", "O–H 1.40"]}, {"between": ["the products' complex", "an adduct"], "is_a_saddle": true, "energy_kJ_per_mol": 96.3, "changing_bonds_ang": ["Si–Si 2.43", "Si–O 1.84", "Si–O 2.61", "O–O 1.62", "O–H 1.30", "F–H 1.07"]}]}, "starts_in_the_search": 8099, "series": ["Si–SiH₃, with H or SiH₃ on the centre, in which what changes is the number of SiH₃ groups on the centre", "Si(SiH₃)–SiH₃, with H or OH on the centre, in which what changes is the number of OH groups on the centre", "Si(SiH₃)–SiH₃, with H or F on the centre, in which what changes is the number of F groups on the centre", "MH₂ with two M′H₃ groups, one of which leaves, in which what changes is the elements M and M′", "SiH₂(SiH₃)–SiH₃ with each etchant"], "structures_ang": {"the separate cluster": ["Si 0.111 -1.782 0.814", "Si -0.860 0.305 0.353", "Si 0.521 1.559 -1.073", "H 0.327 -2.533 -0.451", "H 1.427 -1.596 1.481", "H -0.759 -2.597 1.703", "H -2.189 0.105 -0.289", "H -1.071 1.049 1.626", "H -0.070 2.893 -1.359", "H 0.709 0.839 -2.360", "H 1.854 1.757 -0.445"], "the reactants' complex": ["Si 2.571 -1.140 -0.672", "Si 0.991 -1.435 1.040", "Si 1.450 -0.003 2.842", "O -2.859 1.732 0.743", "O -1.651 1.535 1.506", "F -3.429 -0.756 -0.126", "O -1.973 -1.543 -1.853", "O 0.185 2.120 -0.432", "O -0.293 0.381 -2.537", "H 2.211 -1.921 -1.884", "H 2.673 0.296 -1.042", "H 3.906 -1.594 -0.200", "H 1.043 -2.848 1.509", "H -0.376 -1.173 0.524", "H 2.783 -0.324 3.418", "H 0.430 -0.140 3.916", "H 1.469 1.411 2.384", "H -2.785 -1.105 -0.868", "H 1.106 2.047 -0.132", "H -1.428 -2.273 -1.519", "H -3.069 0.820 0.430", "H -1.328 -0.815 -2.106", "H 0.086 3.045 -0.710", "H -0.947 1.749 0.841", "H -0.644 0.914 -3.266", "H -0.123 1.020 -1.806"], "saddle 1": ["Si -0.826 1.222 3.510", "Si -1.425 0.923 1.259", "Si -1.765 -1.491 0.984", "O 0.148 -2.088 -1.277", "O -0.465 -0.976 -0.217", "F 1.695 -0.501 0.801", "O 1.277 -0.380 -2.783", "O 3.268 0.258 -1.291", "O -0.322 1.657 -2.730", "H -1.678 0.386 4.397", "H -0.968 2.640 3.943", "H 0.591 0.821 3.719", "H -2.806 1.455 1.055", "H -0.521 1.767 0.427", "H -2.857 -1.315 2.051", "H -2.609 -2.107 -0.084", "H -0.923 -2.491 1.703", "H -0.686 -2.377 -1.690", "H -0.014 2.417 -3.251", "H 0.787 -0.691 0.380", "H 2.119 -0.121 -2.257", "H 0.802 -1.109 -2.216", "H 2.858 -0.006 -0.438", "H 0.666 0.437 -2.783", "H 4.045 -0.314 -1.394", "H -0.392 1.988 -1.819"], "the products' complex": ["Si -1.820 -1.497 -2.221", "Si -1.916 0.776 -1.632", "Si -1.640 0.713 1.468", "O 1.214 -1.998 0.632", "O -1.254 1.021 -0.118", "F 2.488 1.966 1.723", "O 1.436 1.857 -0.421", "O 2.133 -0.496 -1.442", "O 1.901 -0.476 2.806", "H -0.412 -1.932 -2.412", "H -2.435 -2.327 -1.151", "H -2.568 -1.712 -3.488", "H -3.324 1.253 -1.614", "H -1.132 1.613 -2.572", "H -3.034 1.149 1.726", "H -1.513 -0.738 1.737", "H -0.692 1.478 2.305", "H 0.252 -2.115 0.642", "H 0.476 1.722 -0.282", "H 2.101 0.429 2.480", "H 1.734 1.005 -0.857", "H 2.026 1.927 0.785", "H 1.623 -0.710 -2.238", "H 1.769 -1.090 -0.734", "H 1.414 -1.457 1.438", "H 1.176 -0.360 3.438"]}, "run_times": ["search by a learned potential (OrbMol-v2) plus a model of solvation (26 atoms): 689 s on 32 vCPUs (AMD EPYC).", "convergence of saddles, with the descents to their ends, by B3LYP-D4 in C-PCM water, in PySCF, 3 runs (26 atoms): 376 to 1,147 s each on 8 vCPUs (AMD EPYC, Intel Xeon).", "relaxation of the lowest candidates by B3LYP-D4 in C-PCM water, in PySCF, 2 runs (26 atoms): 406 to 593 s each on 8 vCPUs (AMD EPYC).", "vibrations by B3LYP-D4 in C-PCM water, in PySCF, 3 runs (26 atoms): 533 to 749 s each on 16 vCPUs (AMD EPYC).", "def2-TZVPD single points in PySCF, in four functionals in SMD water, and in ωB97M-V also in C-PCM and a vacuum, 10 runs (3 to 26 atoms): 18 to 861 s each on 4 vCPUs (AMD EPYC).", "search by a learned potential (OrbMol-v2) plus a model of solvation, 3 runs (11 to 15 atoms): 46 to 381 s each on 16 vCPUs (AMD EPYC).", "relaxation of the lowest candidates by B3LYP-D4 in C-PCM water, in PySCF, 5 runs (3 to 15 atoms): 17 to 128 s each on 4 vCPUs (AMD EPYC).", "vibrations by B3LYP-D4 in C-PCM water, in PySCF, 5 runs (3 to 15 atoms): 7 to 336 s each on 4 vCPUs (AMD EPYC).", "search by a learned potential (OrbMol-v2) plus a model of solvation, 2 runs (3 to 4 atoms): 10 to 60 s each on 4 vCPUs (AMD EPYC)."]}